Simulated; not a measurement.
{"formula": "BaNiSi", "space_group": "P4/nmm", "property": "Bader charges", "method": {"name": "r²SCAN+rVV10, with Bader's analysis of the density", "program": "our DFT code", "known_error": "In our tests on over 100 crystals, our DFT code's and VASP's mean charges of an element differed by 0.01 e in the median, and by about 0.3 e at most, in perchlorates, where our DFT code's match a calculation with all the electrons."}, "notes": ["A Bader charge is not an oxidation state: in a salt it's usually smaller, and in an alloy it also counts how the atoms share the space.", "Our own script averages the atoms' charges, and gives any maximum of the density on a bond between two like atoms of a non-metal or metalloid to those atoms.", "Electrons between the atoms, as in an electride, count as an atom's unless the density has a maximum there."], "values": {"mean_charges_e": {"Ba": 0.93, "Ni": -0.58, "Si": -0.35}, "mean_basin_volumes_Å3": {"Ba": 40.0, "Ni": 15.0, "Si": 24.5}}, "structure": {"origin_choice": 2, "cell": {"a": 4.012, "c": 9.881}, "sites": [["Ba", "2c", 0.25, 0.25, 0.2861], ["Ni", "2a", 0.75, 0.25, 0], ["Si", "2c", 0.25, 0.25, 0.8919]], "relaxed_in": "r²SCAN+rVV10", "starting_structure": "a calculated one from the Open Quantum Materials Database"}, "ground_state": {"method": "r²SCAN+rVV10", "program": "our DFT code", "energy_above_hull_meV_per_atom": 22, "magnetic_order": "none"}, "notes_on_the_results": {"notes": ["The remaining notes are on the crystal's structure and ground state.", "The crystal lies 22 meV per atom above another structure of this formula, one from our own calculations in space group C2/m."]}, "run_times": {"this_property": ["Our DFT code, r²SCAN+rVV10 single point with Bader charges (6 atoms, 576 k-points): 42 s on 4 vCPUs (Intel Xeon)."]}}